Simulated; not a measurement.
{"formula": "Na2Pr4O2Cl9", "space_group": "P2_1/m", "property": "lattice thermal conductivity", "of": {"temperature_K": 300}, "method": {"name": "the phonons' Boltzmann equation with three-phonon, four-phonon and isotope scattering but none by spins, and wave-like tunnelling between branches, on forces from r²SCAN", "program": "Our DFT code, phono3py 4.13 and FourPhonon 1.3, with our own scripts for the force constants", "known_error": "In our test of r²SCAN near 300 K on 7 crystals with such strongly damped phonons, it was typically a factor of 1.4 from the measured value, and mostly too low. None of those was a metal or a magnet, or held hydrogen."}, "notes": ["The conductivity is a mean over directions, for the perfect lattice as it is at 0 K, whether or not that survives to this temperature.", "The force constants were fitted to the forces in 70 randomly displaced supercells, with Born charges found by perturbation theory in our DFT code with PBEsol, on the crystal as relaxed in that.", "The forces are those of the ferromagnetic state that was calculated, at 0 K. Heat that the spins carry is left out, and so is their scattering of phonons. That scattering would lower the lattice's part, above all where the spins are disordered. In our test at 300 K, MnF₂, MnO and MnTe, and NiO and Fe₂O₃ with a U, came out at 0.7 to 1.4 times their measured conductivities, but Cr₂O₃ at 3.4 times.", "The strongest bonds set the cubic forces' share, which says little of a loosely held atom.", "The carriers' medians are weighted by the heat that each mode carries, and that of the free path needn't be the product of the other two. These medians follow whichever modes still carry the heat, so more scattering can raise them.", "Branches are counted from the lowest at each wavevector.", "The phonons' mesh has 175 wavevectors, and a listed mode's share of the heat is that of all its equivalent wavevectors together. The modes nearest Γ also stand for the longer waves that the mesh misses, so their shares, and those of the lowest frequencies, depend on the mesh.", "Tunnelling between branches is in the conductivity, and is left out of the shares of the heat and of the medians.", "The 4f levels of Pr, which scatter phonons and hold heat in a real crystal, are left out.", "An element's sites are numbered in the order in which the structure lists them.", "The heat capacity and the diffusivity too are the vibrations' alone.", "Wavevectors q are in the reciprocal axes of the conventional cell.", "Our tests of these vibrations against measurement had no crystal with a partly filled 4f shell in the core.", "The remaining notes are on the crystal's structure and ground state.", "Pr is calculated as trivalent, with its 4f electrons held in the core, so their moment and levels are left out. Its PAW file is pslibrary's, regenerated with an added f projector that was set by agreement with VASP.", "Pr's filled 4f level can really lie above the anions' bands, and narrow the gap greatly.", "r²SCAN can choose the wrong magnetic order, or give one to a crystal that really has none."], "caution": "Some of these results are doubtful; see the notes after them.", "structure": {"cell": {"a": 8.238, "b": 11.588, "c": 9.291, "beta": 106.98}, "sites": [["Na", "4f", 0.2265, 0.0169, 0.4319], ["Pr", "2e", 0.3668, 0.25, 0.7801], ["Pr", "2e", 0.3883, 0.25, 0.1646], ["Pr", "4f", 0.278, 0.5473, 0.9543], ["O", "4f", 0.4467, 0.1191, 0.9856], ["Cl", "2e", 0.3188, 0.25, 0.4581], ["Cl", "2e", 0.7376, 0.25, 0.8574], ["Cl", "2e", 0.7615, 0.25, 0.2472], ["Cl", "4f", 0.0966, 0.0799, 0.684], ["Cl", "4f", 0.1027, 0.0961, 0.121], ["Cl", "4f", 0.5008, 0.5035, 0.7009]], "relaxed_in": "r²SCAN", "starting_structure": "a measured one from the Crystallography Open Database"}, "values": {"conductivity_W_per_m_K": 0.65, "conductivity_by_axis_W_per_m_K": {"a": 0.53, "b": 0.93, "c": 0.48}, "isotopically_pure_conductivity_W_per_m_K": 0.65, "conductivity_in_100_nm_grains_W_per_m_K": 0.6, "conductivity_by_axis_within_one_100_nm_grain_W_per_m_K": {"a": 0.48, "b": 0.87, "c": 0.45}, "frequency_below_which_heat_is_carried_in_100_nm_grains_cm-1": {"50%": 38, "90%": 412}, "percent_of_heat_by_the_lowest_three_branches_in_100_nm_grains": 49, "lattice_thermal_diffusivity_mm2_per_s": 0.42, "isochoric_heat_capacity_MJ_per_m3_K": 1.55, "heat_carriers": {"median_free_path_nm": 6.0, "median_speed_km_per_s": 1.9, "median_lifetime_ps": 3.2, "percent_of_heat_capacity_that_carries_half_the_heat": 0.85}, "frequency_below_which_heat_is_carried_cm-1": {"50%": 33, "90%": 411}, "percent_of_heat_by_frequency_cm-1": {"0 to 50": 62, "50 to 100": 11, "100 to 150": 3, "150 to 200": 3, "200 to 250": 1, "250 to 300": 0, "300 to 350": 0, "350 to 400": 5, "400 to 450": 12, "over 450": 2}, "percent_of_heat_by_branch": {"1": 17, "2": 22, "3": 15, "4": 4, "5": 1, "6": 2, "7 to 102": 38}, "modes_that_carry_the_most_heat": [{"branch": 3, "at": "q = (0, 1/5, 0)", "equivalent_wavevectors": 2, "frequency_cm-1": 23, "speed_km_per_s": 3.8, "lifetime_ps": 11, "percent_of_heat": 3.6}, {"branch": 2, "at": "q = (1/7, 1/5, 0)", "equivalent_wavevectors": 4, "frequency_cm-1": 19, "speed_km_per_s": 2.2, "lifetime_ps": 16, "percent_of_heat": 3.2}, {"branch": 3, "at": "q = (0, 0, 1/5)", "equivalent_wavevectors": 2, "frequency_cm-1": 28, "speed_km_per_s": 3.4, "lifetime_ps": 8.4, "percent_of_heat": 3.0}, {"branch": 3, "at": "q = (1/7, 0, 0)", "equivalent_wavevectors": 2, "frequency_cm-1": 24, "speed_km_per_s": 3.7, "lifetime_ps": 8.1, "percent_of_heat": 2.7}, {"branch": 1, "at": "q = (1/7, 0, 0)", "equivalent_wavevectors": 2, "frequency_cm-1": 11, "speed_km_per_s": 1.9, "lifetime_ps": 26, "percent_of_heat": 2.3}, {"branch": 2, "at": "q = (1/7, 0, 0)", "equivalent_wavevectors": 2, "frequency_cm-1": 13, "speed_km_per_s": 2.1, "lifetime_ps": 21, "percent_of_heat": 2.3}, {"branch": 2, "at": "q = (0, 1/5, 1/5)", "equivalent_wavevectors": 4, "frequency_cm-1": 20, "speed_km_per_s": 2.1, "lifetime_ps": 11, "percent_of_heat": 2.3}, {"branch": 2, "at": "q = (0, 1/5, 0)", "equivalent_wavevectors": 2, "frequency_cm-1": 13, "speed_km_per_s": 2.2, "lifetime_ps": 21, "percent_of_heat": 2.2}], "heat_capacity_weighted_anharmonic_linewidth_percent_of_frequency": 6.3, "cubic_forces_at_classical_thermal_displacements_percent_of_harmonic": 20, "four_phonon_percent_of_heat_carrying_phonons_scattering": 15, "tunnelling_percent_of_conductivity": 41}, "ground_state": {"method": "r²SCAN", "program": "our DFT code", "energy_above_hull_meV_per_atom": 34, "magnetic_order_without_4f_moments": "ferromagnetic", "kind_of_order_is_decided_in_this_method": false}, "notes_on_the_results": {"notes": ["The conductivity would be 12% higher without four-phonon scattering, and unchanged in the relaxation-time approximation.", "Our own correction for the longest sound waves, which phono3py's mesh samples poorly, gives 9% of the conductivity.", "The grains' walls are taken to scatter every phonon. The conductivity in grains includes 0.26 W/(m K) of tunnelling, which was calculated again with the walls' scattering added to the modes' widths. The values by axis within one grain include tunnelling.", "Tunnelling isn't calculated again for the mean values without four-phonon scattering and with one isotope of each element, but is held at 0.26 W/(m K).", "By the fitted force constants, the lowest optical mode at Γ is 31 cm⁻¹, with 54% of its kinetic energy on Cl (31% on Cl6) and 44% on Pr (44% on Pr3); and the lowest mode of the waves that double the cell, at q = (0, 0, 1/2), is 24 cm⁻¹, with 57% of its kinetic energy on Cl (29% on Cl6 and 12% on Cl4), 32% on Pr (32% on Pr3) and 11% on Na. Under 40 cm⁻¹ the fit can be off by tens of cm⁻¹, and can hide a weak instability. A mode can be low because its atoms are heavy, so these shares needn't show which atom is held most loosely.", "At 300 K its phonons are strongly damped. Heat then also shifts their frequencies, which is left out, and can change the value by a third or more.", "A separate calculation of its harmonic spectrum, by frozen waves, found no imaginary mode at its own wavevectors.", "The remaining notes are on the crystal's structure and ground state.", "The magnetic order is undecided, since a rougher run with opposed spins, which are slight within the atomic spheres, ended near or below parallel spins and wasn't followed up.", "Where a spin is spread over several atoms, as here, the gap in r²SCAN was typically about half of HSE06's in our tests."]}, "run_times": {"this_property": ["Drawing of randomly displaced supercells: 3 s on 4 vCPUs (AMD EPYC).", "Our DFT code, r²SCAN single point, 74 runs (spin-polarised): from 52 s (170 atoms, 2 k-points) to 11 min (170 atoms, 2×2×2 k-mesh) on 16 vCPUs, summing to 2.9 h.", "Our DFT code, PBEsol single point (34 atoms, 12 k-points, spin-polarised): 97 s on 4 vCPUs (Intel Xeon).", "Our DFT code, PBEsol single point, 2 runs (34 atoms, spin-polarised): 61 s (48 k-points) and 81 s (64 k-points) on 16 vCPUs (Intel Xeon).", "Our DFT code, PBEsol relaxation (34 atoms, 24 k-points, spin-polarised, 7 steps): 3.7 min on 16 vCPUs (Intel Xeon).", "Our DFT code, PBEsol single point with band energies, 3 runs (34 atoms, 48 k-points, spin-polarised): from 96 s (bands at 24 k-points) to 3.2 min (bands at 45 k-points) on 16 vCPUs (Intel Xeon), summing to 7.3 min.", "Our DFT code, PBEsol DFPT permittivity and Born charges with their ground state (34 atoms, 48 k-points, 840-point k-mesh for the field's response in a reduced basis, spin-polarised): 18 min on 32 vCPUs (Intel Xeon).", "phono3py and FourPhonon, phonon Boltzmann transport with three-phonon scattering and randomly sampled four-phonon processes, after a fit of force constants to given forces (34 atoms, 175 three-phonon q-points): 16 min on 16 vCPUs (AMD EPYC).", "Together these used 65 vCPU-hours."]}}